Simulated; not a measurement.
{"material": "amorphous Si₇₂Ca₂₈ oxynitride with 17% N", "nominal_atomic_percent": {"Ca": 10.83, "N": 10.42, "O": 50.89, "Si": 27.85}, "how_its_cells_were_made": "The learned potential PET-MAD-S 1.6 cooled 6 melts of about 97 atoms (starting temperature 3900 to 4300 K) at 86 to 94 K/ps, with its pressure corrected to DFT's, to 45% of their starting temperature, and then to 300 K in a few ps. VASP, in r²SCAN+rVV10 without spin, then relaxed each glass's atoms and volume at 0 K. Springs kept the hot anions from pairing. So fast a quench leaves more disorder than a real glass has, and the composition may really crystallise or unmix.", "cell": "Number 4 of 6. One cell's values scatter about the glass's.", "atoms_in_the_cell": {"Ca": 10, "N": 10, "O": 49, "Si": 27}, "structure": {"method": "A learned potential's quench, last relaxed in r²SCAN+rVV10 by our DFT code.", "cubic_cell_side_angstrom": 10.844, "positions_angstrom": {"Ca": [[6.32, 4.56, 6.74], [5.89, 3.98, 10.12], [9.73, 5.94, 8.9], [2.39, 2.96, 10.82], [10.08, 0.09, 9.7], [5.21, 0.14, 10.34], [3.15, 0.68, 7.91], [7.31, 8.21, 5.49], [10.04, 5.66, 5.56], [7.62, 4.9, 2.88]], "N": [[1.36, 9.86, 5.82], [10.74, 4.33, 10.84], [4.57, 0.89, 6.02], [9.69, 2.26, 1.84], [0.2, 0.65, 3.74], [6.73, 9.52, 0.6], [7.81, 7.42, 1.58], [0.14, 7.6, 7.19], [8.99, 1.02, 5.5], [4.86, 2.33, 3.51]], "O": [[0.28, 6.97, 0.1], [6.0, 5.71, 8.84], [10.37, 8.37, 2.23], [4.36, 9.78, 8.6], [0.71, 0.88, 8.38], [5.57, 1.51, 8.47], [3.25, 10.01, 1.4], [4.57, 2.18, 0.59], [2.81, 0.62, 10.16], [5.81, 7.91, 7.48], [8.63, 3.98, 5.56], [8.6, 0.12, 2.95], [1.62, 5.41, 1.88], [2.7, 0.83, 4.16], [9.42, 8.97, 10.72], [2.79, 8.81, 3.66], [7.76, 2.55, 3.67], [1.15, 1.81, 6.03], [8.59, 1.26, 8.17], [1.45, 2.95, 2.59], [3.53, 4.42, 9.65], [2.15, 7.18, 5.6], [9.88, 5.83, 2.11], [9.62, 9.92, 7.41], [7.75, 7.59, 9.53], [4.12, 4.39, 6.99], [2.15, 2.95, 8.16], [6.84, 2.31, 6.25], [8.01, 4.05, 0.75], [3.32, 4.59, 3.62], [8.01, 3.98, 8.61], [4.99, 8.22, 2.24], [1.09, 0.95, 1.15], [9.71, 9.36, 5.02], [1.7, 5.43, 7.75], [5.56, 4.09, 2.04], [7.96, 6.56, 7.18], [1.01, 9.51, 0.11], [7.0, 10.59, 6.87], [9.38, 2.25, 10.12], [4.81, 10.57, 3.42], [10.36, 3.22, 7.76], [4.0, 8.95, 6.03], [7.04, 9.03, 3.59], [0.73, 4.77, 4.39], [6.85, 1.61, 1.54], [3.0, 7.63, 8.01], [5.9, 4.87, 4.48], [8.75, 6.86, 4.11]], "Si": [[8.13, 2.52, 5.26], [0.81, 2.24, 7.57], [9.56, 10.82, 4.25], [1.75, 6.96, 7.19], [6.84, 6.92, 8.31], [4.32, 0.97, 4.4], [8.22, 1.6, 2.42], [3.03, 4.4, 8.11], [7.84, 8.38, 0.11], [0.25, 5.57, 1.03], [0.38, 1.73, 2.42], [10.76, 8.45, 0.65], [9.18, 7.25, 2.61], [5.44, 2.41, 1.9], [9.01, 2.78, 8.61], [9.44, 3.38, 0.5], [4.3, 8.56, 7.61], [10.71, 9.09, 6.42], [2.59, 8.7, 5.25], [6.6, 8.67, 2.12], [1.75, 4.47, 3.25], [2.11, 10.69, 0.49], [3.97, 9.38, 2.71], [4.83, 4.07, 3.62], [1.37, 0.58, 4.99], [5.9, 1.1, 6.95], [8.54, 0.23, 6.93]]}}, "density": {"method": "The volume that VASP's r²SCAN+rVV10 gave after the learned potential's quench.", "known_error": "It was 4% from the measured density (root mean square) in 45 oxide glasses and dense films.", "g_per_cm3": 2.71}, "thermal_conductivity": {"method": "Calculated by the harmonic theory of Allen and Feldman, in r²SCAN+rVV10 without spin, by our plane-wave PAW DFT code. That relaxed the cell's atoms again at its volume, to 0.003 eV/Å, and found its force constants by perturbation theory, at 500 eV and Γ. They were interpolated to 4×4×4 wavevectors, with the long-ranged forces of the Born charges. A mode's diffusivity sums its couplings to the others by the heat flux, and we gave that sum's delta function a Gaussian's standard deviation of 1.5 meV, which is four spacings of the lower half of the modes. The modes have Bose–Einstein statistics, and the structure is frozen at every temperature. Anharmonicity, the long free paths of sound waves, any electrons' heat and a film's interfaces are left out.", "known_error": "It usually reads low, and it failed its check on films. For about 55 bulk oxide glasses at room temperature, it gave a median 0.8 of the measured value, and 0.65 to 1.1 for eight in ten. About a quarter of those were measured as diffusivities, which we multiplied by our own heat capacities. For 19 oxide and nitride films the median was 0.8 too, but that range was 0.5 to 1.6, and it predicted the changes between one laboratory's films no better than assuming none. In–Zn and In–Ga–Zn oxides read 0.45 to 0.75, and no oxide of Hf or Zr could be checked. Other temperatures are nearly unchecked, and the cold values can be much lower still, as Si₃N₄'s was at 100 K.", "at_300_k_w_per_m_k": 0.899, "along_x_y_and_z_at_300_k_w_per_m_k": [1.09, 0.805, 0.805], "by_temperature_w_per_m_k": {"100 K": 0.458, "150 K": 0.632, "200 K": 0.751, "250 K": 0.835, "300 K": 0.899, "400 K": 0.985, "500 K": 1.04, "600 K": 1.07}}, "dielectric_response": {"method": "Perturbation theory in r²SCAN+rVV10 by our DFT code, on a shifted 2×2×2 mesh, with the ions' part from the harmonic modes at Γ. One soft mode can dominate that part in a cell.", "known_error": "These weren't themselves checked against measurements. In 356 oxide cells both constants were a median 2% above those of a method in VASP, whose static constant erred by about 25% against measured oxides. That one was 1.6 to 1.8 times too high for five of nine films with much La or Zr, and only 0.4 to 0.6 of the four highest measured constants, those of Nb₂O₅, SrTa₂O₆, LaLuO₃ and a bismuth borate.", "electronic_dielectric_constant": 2.74, "static_dielectric_constant": 9.28, "mean_born_charges_e": {"Ca": 2.42, "N": -2.05, "O": -1.78, "Si": 3.09}}, "run_times": ["r²SCAN+rVV10 relaxation, perturbation theory with a field and Allen–Feldman sums in our DFT code (96 atoms): 353 s on 16 vCPUs (AMD EPYC)."]}